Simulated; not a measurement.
{"series": "the step X–H → bare X + H in a nearby bond, in a cell of charge +1 (X is the site's own atom), at the dangling bonds in a stack of SiO₂ on strained Si₀.₅Ge₀.₅(001)", "what_changes": "the site", "about": "These values are gathered from the members' own records, and the series may have further members that aren't given here. A pair of members is compared in the methods that have both. The methods disagree on it if two put it in opposite orders, each by more than any stated margin, and it's otherwise too close to tell if one is within that margin. Signs are counted likewise. A percentage is null where the mean size is within the margin. Agreement between methods doesn't show that they're right.", "quantities": [{"quantity": "the reverse barrier, in eV", "methods_and_checks": ["Plane-wave PAW DFT, with waves that fade out about a cutoff of 510 eV and end at 561, the one k-point (¼, ¼, ¼) and 0.01 eV of Gaussian smearing. A learned potential proposed each route, and r²SCAN and HSE06 each relaxed its ends and its elastic band, unless a member's note says otherwise. The other hybrids are single points on HSE06's path, and the other functionals on r²SCAN's. Each member has its own lowest route, so the partner atoms can differ, as well as what the series changes. A route has a start and an end. Each is this route's own local minimum, with the reactants or the products side by side, and their lowest form can lie well under it. Against 10 measured activation energies of H₂'s reaction with dangling bonds and of the H's loss, with zero-point terms, HSE06 was 0.35 eV off on average (16% of their size). That missed our marks, but beat predicting no change between like cases. The others' mean misses were: HISS 0.36 eV (17%), r²SCAN 0.39 eV (18%). At the Si and Ge of a channel, its barriers counted from H₂ in the gas were on average 0.33 eV too low (21%), and its energies to free an H atom 0.48 eV too high (18%). Some of the measured barriers count from H₂ dissolved in the oxide, which could move that first error by 0.1 eV (6%) either way. Those are all in Si, SiGe, SiC or SiO₂, and no other material's, passivant's or step's energy was checked. For SiO₂ on strained Si₀.₅Ge₀.₅(001), the HSE06 barrier for electrons from Si₀.₅Ge₀.₅ into amorphous SiO₂, as a mean over its interfaces, is 0.70 eV (23%) under one laboratory's measurement. On SiO₂ on strained Si₀.₅Ge₀.₅(001): The disorder of so small a cell leaves a built-in field of about 0.5 V/nm in the film, in HSE06, which shifts its levels with depth."], "members": [{"member": "a dangling bond on Si, backed by one Ge, one O and one Si, at H111, 0.7 Å into the Si₀.₅Ge₀.₅ from interface 2, strained Si₀.₅Ge₀.₅(001) under SiO₂", "note": "In r²SCAN another route's end, with the products placed otherwise, lies 0.43 eV under this one's, so the barrier from there is that much higher.", "HSE06": 0.22, "HISS": 0.32, "r²SCAN": 0.21}, {"member": "a dangling bond on Si, backed by two Si and one Ge (a model of the Pb1 centre), at H109, 1.0 Å into the Si₀.₅Ge₀.₅ from interface 1, strained Si₀.₅Ge₀.₅(001) under SiO₂", "HSE06": 0.6, "HISS": 0.73, "r²SCAN": 0.6}], "agreement": {"margin": 0.05, "all methods": {"on_each_member's_sign": {"agree": 2, "disagree": 0}, "on_each_pair's_order": {"agree": 1, "disagree": 0}}, "HISS against HSE06": {"on_each_member's_sign": {"agree": 2, "disagree": 0}, "on_each_pair's_order": {"agree": 1, "disagree": 0}, "mean_difference": 0.115, "mean_absolute_difference_as_percent_of_the_mean_size": 28.0, "mean_absolute_difference_in_changes_between_members_as_percent_of_their_mean_size": 7.9}, "r²SCAN against HSE06": {"on_each_member's_sign": {"agree": 2, "disagree": 0}, "on_each_pair's_order": {"agree": 1, "disagree": 0}, "mean_difference": -0.005, "mean_absolute_difference_as_percent_of_the_mean_size": 1.2, "mean_absolute_difference_in_changes_between_members_as_percent_of_their_mean_size": 2.6}}}, {"quantity": "the top's height over the separated reactants, with the site neutral, any molecule in the gas and any carrier at the band edge of Si₀.₅Ge₀.₅, in eV", "methods_and_checks": ["Plane-wave PAW DFT, with waves that fade out about a cutoff of 510 eV and end at 561, the one k-point (¼, ¼, ¼) and 0.01 eV of Gaussian smearing. A learned potential proposed each route, and r²SCAN and HSE06 each relaxed its ends and its elastic band, unless a member's note says otherwise. The other hybrids are single points on HSE06's path, and the other functionals on r²SCAN's. Each member has its own lowest route, so the partner atoms can differ, as well as what the series changes. A route has a start and an end. Each is this route's own local minimum, with the reactants or the products side by side, and their lowest form can lie well under it. Against 10 measured activation energies of H₂'s reaction with dangling bonds and of the H's loss, with zero-point terms, HSE06 was 0.35 eV off on average (16% of their size). That missed our marks, but beat predicting no change between like cases. The others' mean misses were: HISS 0.36 eV (17%), r²SCAN 0.39 eV (18%). At the Si and Ge of a channel, its barriers counted from H₂ in the gas were on average 0.33 eV too low (21%), and its energies to free an H atom 0.48 eV too high (18%). Some of the measured barriers count from H₂ dissolved in the oxide, which could move that first error by 0.1 eV (6%) either way. Those are all in Si, SiGe, SiC or SiO₂, and no other material's, passivant's or step's energy was checked. For SiO₂ on strained Si₀.₅Ge₀.₅(001), the HSE06 barrier for electrons from Si₀.₅Ge₀.₅ into amorphous SiO₂, as a mean over its interfaces, is 0.70 eV (23%) under one laboratory's measurement. On SiO₂ on strained Si₀.₅Ge₀.₅(001): The disorder of so small a cell leaves a built-in field of about 0.5 V/nm in the film, in HSE06, which shifts its levels with depth."], "members": [{"member": "a dangling bond on Si, backed by one Ge, one O and one Si, at H111, 0.7 Å into the Si₀.₅Ge₀.₅ from interface 2, strained Si₀.₅Ge₀.₅(001) under SiO₂", "note": "In r²SCAN another route's end, with the products placed otherwise, lies 0.43 eV under this one's, so the barrier from there is that much higher.", "HSE06": 2.66, "HISS": 2.76, "r²SCAN": 2.82}, {"member": "a dangling bond on Si, backed by two Si and one Ge (a model of the Pb1 centre), at H109, 1.0 Å into the Si₀.₅Ge₀.₅ from interface 1, strained Si₀.₅Ge₀.₅(001) under SiO₂", "HSE06": 2.74, "HISS": 2.79, "r²SCAN": 2.81}], "agreement": {"margin": 0.05, "all methods": {"on_each_member's_sign": {"agree": 2, "disagree": 0}, "on_each_pair's_order": {"agree": 0, "disagree": 0, "too_close_to_tell": 1}}, "HISS against HSE06": {"on_each_member's_sign": {"agree": 2, "disagree": 0}, "on_each_pair's_order": {"agree": 0, "disagree": 0, "too_close_to_tell": 1}, "mean_difference": 0.075, "mean_absolute_difference_as_percent_of_the_mean_size": 2.8, "mean_absolute_difference_in_changes_between_members_as_percent_of_their_mean_size": 62.5}, "r²SCAN against HSE06": {"on_each_member's_sign": {"agree": 2, "disagree": 0}, "on_each_pair's_order": {"agree": 0, "disagree": 0, "too_close_to_tell": 1}, "mean_difference": 0.115, "mean_absolute_difference_as_percent_of_the_mean_size": 4.3, "mean_absolute_difference_in_changes_between_members_as_percent_of_their_mean_size": 112.5}}}]}